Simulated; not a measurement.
{"formula": "SnI4", "space_group": "P-43m", "property": "effective masses", "method": {"name": "r²SCAN+rVV10 without spin–orbit coupling or phonons, as the bare bands' conductivity masses, averaged over each edge's carriers at 300 K", "program": "The DFT code and BoltzTraP2 26.3.1", "known_error": "We have no test on crystals of molecules, whose masses depend strongly on the functional, and whose real carriers often hop as small polarons."}, "notes": ["The distance to the next band is the least at one k-point, among the states within 0.1 eV of the edge.", "Spin–orbit coupling on its heavy atoms can change the masses markedly.", "Spin–orbit coupling splits a degenerate valence top, and in our tests on nine cubic crystals made the holes' density-of-states mass 1.8 times lighter.", "The remaining notes are on the crystal's structure and ground state.", "A real form can lie above another if it is made at high pressure or temperature. DFT can also misrank two forms, as r²SCAN puts rutile above anatase, and hcp Co above bcc.", "With spin–orbit coupling a gap in r²SCAN+rVV10 is usually too narrow, so it needn't be nearer the real one than the gap without."], "caution": "The crystal's structure or ground state is in some doubt; see the notes after the results.", "values": {"electron_mass_mₑ": 0.3, "electron_density_of_states_mass_mₑ": 0.41, "effective_density_of_conduction_states_at_300_K_per_cm3": 6.6e+18, "conduction_bottom_at": "R", "distance_to_the_next_conduction_band_eV": 2.76, "hole_mass_mₑ": 1.6, "hole_density_of_states_mass_mₑ": 7.5, "effective_density_of_valence_states_at_300_K_per_cm3": 5.1e+20, "valence_top_at": "Γ", "distance_to_the_next_valence_band_eV": 0.0}, "structure": {"cell": {"a": 6.084}, "sites": [["Sn", "1a", 0, 0, 0], ["I", "4e", 0.2549, 0.2549, 0.2549]], "relaxed_in": "r²SCAN+rVV10", "starting_structure": "a calculated one from the Materials Project"}, "ground_state": {"method": "r²SCAN+rVV10", "program": "dft", "energy_above_hull_meV_per_atom": 31, "magnetic_order": "none"}, "notes_on_the_results": {"notes": ["The conduction band comes within 0.02 eV of its bottom at Γ too.", "Three bands meet at the valence top, to within 5 meV.", "The remaining notes are on the crystal's structure and ground state.", "The crystal lies 31 meV per atom above another structure of this formula, a measured one (COD 2310817) in space group Pa-3.", "In our tests on crystals of molecules, so narrow a gap in r²SCAN+rVV10 was typically 25 to 40% narrower than HSE06's, which may itself be too narrow."]}, "run_times": {"this_property": ["r²SCAN+rVV10 single point with band energies, 3 runs (5 atoms, 54 k-points): from 3 s (bands at 1 k-point) to 8 s (bands at 94 k-points) on 4 vCPUs (AMD EPYC), summing to 16 s.", "r²SCAN+rVV10 single point with band energies, 4 runs (5 atoms, 54 k-points): from 8 s (bands at 244 k-points) to 26 s (bands at 320 k-points) on 16 vCPUs (Intel Xeon), summing to 63 s.", "BoltzTraP2, band interpolation and Boltzmann transport (5 atoms, 6 bands, 479 irreducible k-points): 9 s on 4 vCPUs (AMD EPYC).", "Together these used 18 vCPU-minutes."]}}